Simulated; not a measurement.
{"fragment": "F2", "formula": "F2", "face": "tetragonal MoSi₂(110)", "about": "Part of a network of reactions for the thermal atomic layer deposition of MoSi2 on itself. The slab was cut from the crystal at rev-vdW-DF2's lattice (a = 3.215, c = 7.867 Å), and is 6.8 Å thick, with its lowest 50% of atoms held and Mo and Si outermost. In rev-vdW-DF2 its surface energy is 8% above that of the lowest face that was tried, (112), at chemical potentials midway between those of the film's equilibria with its two neighbouring solids. In rev-vdW-DF2's tests of this slab with Cl, CO and an adatom, a finer k-mesh than the energies' moved an energy of adsorption by up to 0.005 eV (0.2%), a wider cell (where the site was the same) by 0.007 eV (0.3%), and more held layers by 0.04 eV (2.1%), where the percentages are of those energies' mean size. The film is taken to be this form of the crystal, though it may grow in another, or be amorphous.", "method": "Plane-wave PAW DFT. rev-vdW-DF2 made the structures and vibrations, from starts that learned potentials proposed, and r²SCAN+rVV10, optB88-vdW and RPBE are single points on those structures. optB88-vdW is close kin to rev-vdW-DF2, so their agreement shows little, and RPBE has no dispersion, so it binds large fragments too weakly. A star marks what is adsorbed. Each fragment is alone in its cell on a clean face, where a film that grows is crowded and rough. Energies are electronic, with no zero-point energy unless they say so. The slab is Mo28Si56, with its lowest 42 atoms held, in a cell of 1.25 nm² by 25 Å, with a dipole correction. Its k-mesh is 2×2 shifted for structures and 3×3 for energies, which are extrapolated from a Gaussian smearing of 0.2 eV. Each energy had a search for lower electronic states. rev-vdW-DF2's also tested for a magnet, and the other methods have spin only where it found one. Free molecules and solids were relaxed in rev-vdW-DF2 too, in cells and meshes of their own, and each method has one cutoff for them and the slab. Atoms count as bonded within 1.22 times the sum of their covalent radii plus 0.1 Å, and hollows of different stacking aren't told apart. Wavenumbers are with the slab held still, so by the reduced mass the stretch of a bond to one of its atoms is too low, by up to about half where that atom is much the lighter.", "search": "The learned potential PET-MAD relaxed 40 starts, which were made by docking it at random sites. Another learned potential relaxed 48 more starts. DFT relaxed 4 of the proposed structures.", "known_errors": ["Against 9 binding energies of H, O and small molecules on Ru, Rh and Ir, derived from measurements, the mean absolute error was 0.33 eV (29% of the mean size) in rev-vdW-DF2, 0.49 (43%) in r²SCAN+rVV10, 0.33 (29%) in optB88-vdW and 0.29 (25%) in RPBE. In rev-vdW-DF2, all of them were too strong. RPBE's error is mostly that of NH₃ and two alkanes, which it binds too weakly or not at all. In rev-vdW-DF2, 7 differences between them of over 0.2 eV (0.61 on average) were 25% off, and 100% had the right sign. So rev-vdW-DF2 missed our pass mark (0.2 eV and 25%, with differences under 50% off and 85% right in sign). Trends between faces are barely tested. No measured case had a halogen, a precursor or a large ligand, or was on Mo or a compound.", "A random 75 early fragments were searched again, about three times as hard and from another seed. In rev-vdW-DF2 that found a state over 0.1 eV lower (3% of a mean formation energy) in 6 of them, by at most 0.8 eV. The larger ones among them had had about 50 to 65 starts on PET-MAD, where later ones have 112."], "first_starts_that_became_something_else_on_PET-MAD": {"2 F*": 40}, "outcome": "No minimum was found in which it stays whole. In rev-vdW-DF2 the lowest of its starts relaxed to 2 F*.", "run_times": ["a search for a fragment's poses with the learned potential PET-MAD (86 atoms): 219 s on 16 vCPUs (Intel Xeon).", "relaxations with a learned potential, and not DFT (86 atoms): 17 s on one shared H100.", "rev-vdW-DF2 relaxation of a slab, 5 runs (84 to 86 atoms): 23 to 235 s each on 16 vCPUs (AMD EPYC, Intel Xeon).", "rev-vdW-DF2 single point on a slab, with a search for lower electronic states, 2 runs (84 atoms): 23 to 313 s each on 16 vCPUs (AMD EPYC).", "r²SCAN+rVV10 single point on a slab, with a search for lower electronic states (84 atoms): 89 s on 16 vCPUs (AMD EPYC).", "optB88-vdW single point on a slab, with a search for lower electronic states (84 atoms): 34 s on 16 vCPUs (AMD EPYC).", "RPBE single point on a slab, with a search for lower electronic states (84 atoms): 37 s on 16 vCPUs (AMD EPYC)."]}